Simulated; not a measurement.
{"fragment": "SiH3SiH", "formula": "Si2H4", "face": "ScSi(010)", "about": "Part of a network of reactions for the thermal atomic layer deposition of ScSi on itself. The slab was cut from the crystal at rev-vdW-DF2's lattice (a = 3.975, b = 9.870, c = 3.658 Å), and is 7.6 Å thick, with its lowest 50% of atoms held and Sc and Si outermost. In rev-vdW-DF2 it had the lowest surface energy of 26 endings of 9 low-index faces that aren't polar, each in its smallest cell, at chemical potentials midway between those of the film's equilibria with its two neighbouring solids. In rev-vdW-DF2's tests of this slab with Cl, CO and an adatom, a finer k-mesh than the energies' moved an energy of adsorption by up to 0.01 eV (0.6%), a wider cell (where the site was the same) by 0.007 eV (0.3%), and more held layers by 0.02 eV (1.1%), where the percentages are of those energies' mean size. Its low work function can bring the program's warning of density in the vacuum, but 7.5 Å more vacuum moved the energies of HN(CH₃)₂, CH₃ and Br by at most 0.001 eV (0.1% of their binding).", "method": "Plane-wave PAW DFT. rev-vdW-DF2 made the structures and vibrations, from starts that learned potentials proposed, and r²SCAN+rVV10, optB88-vdW and RPBE are single points on those structures. optB88-vdW is close kin to rev-vdW-DF2, so their agreement shows little, and RPBE has no dispersion, so it binds large fragments too weakly. A star marks what is adsorbed. Each fragment is alone in its cell on a clean face, where a film that grows is crowded and rough. Energies are electronic, with no zero-point energy unless they say so. The slab is Sc32Si32, with its lowest 32 atoms held, in a cell of 1.16 nm² by 25 Å, with a dipole correction. Its k-mesh is 2×2 shifted for structures and 3×3 for energies, which are extrapolated from a Gaussian smearing of 0.2 eV. Each energy had a search for lower electronic states. rev-vdW-DF2's also tested for a magnet, and the other methods have spin only where it found one. Free molecules and solids were relaxed in rev-vdW-DF2 too, in cells and meshes of their own, and each method has one cutoff for them and the slab. Atoms count as bonded within 1.22 times the sum of their covalent radii plus 0.1 Å, and hollows of different stacking aren't told apart. Wavenumbers are with the slab held still, so by the reduced mass the stretch of a bond to one of its atoms is too low, by up to about half where that atom is much the lighter.", "search": "The learned potential PET-MAD relaxed 40 starts, which were made by docking it at random sites. It then tried 16 changes to the lowest. Another learned potential relaxed 96 more starts. DFT relaxed 5 of the proposed structures.", "known_errors": ["Against 9 binding energies of H, O and small molecules on Ru, Rh and Ir, derived from measurements, the mean absolute error was 0.33 eV (29% of the mean size) in rev-vdW-DF2, 0.49 (43%) in r²SCAN+rVV10, 0.33 (29%) in optB88-vdW and 0.29 (25%) in RPBE. In rev-vdW-DF2, all of them were too strong. RPBE's error is mostly that of NH₃ and two alkanes, which it binds too weakly or not at all. In rev-vdW-DF2, 7 differences between them of over 0.2 eV (0.61 on average) were 25% off, and 100% had the right sign. So rev-vdW-DF2 missed our pass mark (0.2 eV and 25%, with differences under 50% off and 85% right in sign). Trends between faces are barely tested. No measured case had a halogen, a precursor or a large ligand, or was on Mo or a compound.", "A random 75 early fragments were searched again, about three times as hard and from another seed. In rev-vdW-DF2 that found a state over 0.1 eV lower (3% of a mean formation energy) in 6 of them, by at most 0.8 eV. The larger ones among them had had about 50 to 65 starts on PET-MAD, where later ones have 112."], "first_starts_that_became_something_else_on_PET-MAD": {"SiH3Si* + H*": 2, "SiH2SiH* + H*": 2, "SiH3* + SiH*": 1}, "formation_energy_eV": {"reaction": "2 SiH4(g) → SiH3SiH* + 2 H2(g)", "rev-vdW-DF2": -1.46, "r²SCAN+rVV10": -1.47, "optB88-vdW": -1.38, "RPBE": -0.67, "range": "0.80 eV, 64% of their mean size (0.09 eV without RPBE)", "signs": "agree"}, "in_rev-vdW-DF2": {"bonded": "Si to 2 Sc and 1 Si; H to 1 Sc (×3); Si to 2 Sc", "bonds_to_the_slab_Å": {"Si1–Si(s)": [2.43], "Si1–Sc(s)": [2.77, 2.89], "H2–Sc(s)": [2.08], "Si3–Sc(s)": [2.71, 2.76], "H4–Sc(s)": [1.99], "H6–Sc(s)": [1.99]}, "own_bonds_Å": {"Si1–H2": 1.59, "Si1–Si3": 2.37, "Si3–H4": 1.71, "Si3–H5": 1.5, "Si3–H6": 1.7}, "bader_charge_e": -1.34, "bader_charges_e": {"Si1": 0.14, "H2": -0.7, "Si3": 1.16, "H4": -0.64, "H5": -0.64, "H6": -0.65}, "work_function_eV": {"clean": 2.93, "with_it": 3.78}, "d_band_centre_of_the_bonded_atoms_when_clean_eV": 1.38, "largest_move_of_a_slab_atom_Å": 0.22, "wavenumbers_cm-1": "112 140 181 235 255 396 441 452 480 557 683 964 1068 1193 1256 1289 1578 2124", "poses_and_their_eV_above_it_on_the_structures_mesh": [["Si to 2 Sc and 1 Si; H to 1 Sc (×3); Si to 2 Sc", 0.0], ["Si to 2 Sc and 1 Si; H to 1 Sc (×3); Si to 2 Sc", 0.03]], "structure_Å": "Si1 0.00 0.00 1.73; H2 -1.41 -0.72 1.93; Si3 1.62 -1.65 2.26; H4 2.88 -0.50 2.12; H5 1.93 -1.90 3.70; H6 0.62 -3.02 2.13; Si(s) 0.34 -0.44 -0.63; Sc(s) -2.32 -0.45 0.07; Sc(s) 0.12 2.22 0.07; Sc(s) 2.99 -0.54 0.14; Sc(s) 0.65 -3.04 0.14"}, "run_times": ["a search for a fragment's poses with the learned potential PET-MAD (70 atoms): 240 s on 16 vCPUs (Intel Xeon).", "relaxations with a learned potential, and not DFT (70 atoms): 15 s on one shared H100.", "rev-vdW-DF2 relaxation of a slab, 6 runs (64 to 70 atoms): 66 to 101 s each on 16 vCPUs (AMD EPYC, Intel Xeon).", "rev-vdW-DF2 single point on a slab, with a search for lower electronic states, 3 runs (64 to 70 atoms): 26 to 265 s each on 16 vCPUs (AMD EPYC, Intel Xeon).", "r²SCAN+rVV10 single point on a slab, with a search for lower electronic states, 2 runs (64 to 70 atoms): 99 to 102 s each on 16 vCPUs (AMD EPYC).", "optB88-vdW single point on a slab, with a search for lower electronic states, 2 runs (64 to 70 atoms): 34 to 47 s each on 16 vCPUs (AMD EPYC).", "RPBE single point on a slab, with a search for lower electronic states, 2 runs (64 to 70 atoms): 48 to 52 s each on 16 vCPUs (Intel Xeon).", "rev-vdW-DF2 force constants of an adsorbate by finite differences in the DFT code (70 atoms): 509 s on 16 vCPUs (AMD EPYC)."]}